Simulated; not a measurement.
{"formula": "SnSi23", "space_group": "Pm-3n", "property": "Mössbauer parameters", "of": {"nucleus": "119Sn"}, "method": {"name": "r²SCAN", "program": "dft", "known_error": "In our tests its isomer shifts missed 27 measured ones by 0.12 mm/s on average, and its splittings were typically a quarter off, and too large for tin(II)."}, "notes": ["The parameters are for atoms at rest. Velocities are for the γ ray of 23.87 keV.", "The isomer shift is against CaSnO₃ or SnO₂, from the density at the nucleus by a straight line that is fitted to the measured shifts of 27 sites. How well it ranks similar crystals hasn't been tested.", "The values leave out spin–orbit coupling.", "The remaining notes are on the crystal's structure and ground state.", "r²SCAN puts grey tin, the reference for Sn, about 0.1 eV per atom too far below white tin, the metal (against the real difference in Mehl et al., arXiv:2010.07168). So a metal's formation energy can be about 0.1 eV too high for each Sn atom, as our fit to measured intermetallics also finds, with a wide scatter. That changes its energy above the hull only where elemental Sn is a competing phase."], "values": {"sites": {"Sn": {"isomer_shift_mm_per_s": 3.23, "quadrupole_splitting_mm_per_s": 0}}}, "structure": {"cell": {"a": 10.201}, "sites": [["Sn", "2a", 0, 0, 0], ["Si", "6c", 0.25, 0, 0.5], ["Si", "16i", 0.1831, 0.1831, 0.1831], ["Si", "24k", 0, 0.3085, 0.1171]], "relaxed_in": "r²SCAN", "starting_structure": "a calculated one from the Alexandria database"}, "ground_state": {"method": "r²SCAN", "program": "dft", "energy_above_hull_meV_per_atom": 150, "magnetic_order": "none"}, "notes_on_the_results": {"notes": ["By Löwdin's projections, Sn's valence shell holds 1.77 s and 1.87 p electrons. These counts move charge from anions to cations, so they compare only between sites with like neighbours, and to about 0.03 electron. In a few test crystals an s electron was worth about +3.6 mm/s of shift, and a p electron −0.4.", "The remaining notes are on the crystal's structure and ground state.", "The ground state's Fermi level lies about 0.6 eV above a gap of about 0.5 eV, with 4 electrons between them for every 48 atoms."]}, "run_times": {"this_property": ["r²SCAN single point with electric field gradients, 2 runs (48 atoms): 10 s (54 k-points) and 14 s (5×5×5 k-mesh) on 16 vCPUs (AMD EPYC).", "r²SCAN single point (48 atoms, 5×5×5 k-mesh): 24 s on 16 vCPUs (AMD EPYC).", "Together these used 13 vCPU-minutes."]}}